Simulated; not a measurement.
{"formula": "Rb4Np3S10", "space_group": "I4/mmm", "property": "relaxed structure and formation energy", "method": {"name": "r²SCAN+rVV10", "program": "dft", "known_error": "On compounds of Pa to Cm in our tests, with or without rVV10, it missed over 50 measured formation enthalpies by 0.07 to 0.08 eV per atom and 147 volumes by 2.2% on average."}, "notes": ["A learned potential took the relaxation's first steps, and DFT finished it. No distortion of lower symmetry was looked for, except any that an order of spins or orbitals brings, so the crystal may be unstable against one.", "The values with spin–orbit coupling rest on a further run, with no atom moved and the spins started along c. All the others leave it out. With Pa to Cm we haven't tested the coupling's effect on the formation energy against measurement, and it can differ much between functionals and between programs.", "The hull is built from a list of measured and predicted phases of these elements, in the same method. Most of those were relaxed by a learned potential and then loosely by DFT, which in a few left the potential's cell as it was.", "In our tests the cohesive energies of Th to Cm missed by up to 1 eV per atom.", "The states at the Fermi level are averaged over about 0.1 eV.", "A label such as Rb1 counts that element's sites, in the structure's order.", "The formation energy is relative to bcc Rb, α-Np and orthorhombic S₈.", "Our list of phases has no other structure of this formula, so none was compared.", "A partly filled 5f shell has several states in r²SCAN, and a calculation can end in one that is up to 0.1 eV per atom above the lowest, with another gap and another ranking of the magnetic orders.", "The moments on neptunium are the spins alone, without the orbital moment, which opposes the spin and is usually as large or larger. The real moments on neptunium, and their order, may be quite different, or they may vanish.", "Neptunium has no stable isotope, so this crystal is radioactive.", "r²SCAN puts the filled 5f levels of neptunium too high and the empty ones too low, which can close a gap, and then makes its magnetic order unreliable.", "r²SCAN+rVV10 can give a metal moments that are too large, or that the real one lacks, and can choose the wrong order."], "caution": "Some of these results are doubtful; see the notes after them.", "structure": {"cell": {"a": 5.163, "c": 36.883}, "sites": [["Rb", "4e", 0, 0, 0.2971], ["Rb", "4e", 0, 0, 0.4301], ["Np", "2a", 0, 0, 0], ["Np", "4e", 0, 0, 0.1402], ["S", "4c", 0, 0.5, 0], ["S", "4e", 0, 0, 0.0721], ["S", "4e", 0, 0, 0.2064], ["S", "8g", 0, 0.5, 0.139]], "relaxed_in": "r²SCAN+rVV10", "before_relaxation": {"source": "a calculated one from the Alexandria database", "space_group": "I4/mmm", "cell": {"a": 5.19, "c": 37.404}, "sites": [["Rb", "4e", 0, 0, 0.2969], ["Rb", "4e", 0, 0, 0.431], ["Np", "2a", 0, 0, 0], ["Np", "4e", 0, 0, 0.1391], ["S", "4c", 0, 0.5, 0], ["S", "4e", 0, 0, 0.0693], ["S", "4e", 0, 0, 0.2048], ["S", "8g", 0, 0.5, 0.1376]]}}, "values": {"formation_energy_eV_per_atom": -1.456, "energy_above_hull_meV_per_atom": 120, "cohesive_energy_eV_per_atom": 4.33, "band_gap_eV": 0.0, "states_at_fermi_level_per_eV_per_atom": 0.38, "unenhanced_sommerfeld_coefficient_mJ_per_K2_per_mol_of_atoms": 0.9, "density_g_per_cm3": 4.64, "volume_Å3_per_atom": 28.92, "magnetic_order": "ferromagnetic", "kind_of_order_is_decided_in_this_method": false, "net_moment_μB_per_formula_unit": 5.0, "formation_energy_with_spin_orbit_eV_per_atom": -1.475, "band_gap_with_spin_orbit_eV": 0.0, "states_at_fermi_level_with_spin_orbit_per_eV_per_atom": 0.44, "dimensions_of_bonding": 3, "is_polar": false, "nearest_neighbours_Å": {"Np–S": 2.44, "Rb–S": 3.34}, "neighbours": {"Rb1": "9 S (1 at 3.34, 4 at 3.50 and 4 at 3.65 Å)", "Rb2": "12 S (4 at 3.63 and 8 at 3.65 Å) [RbS₁₂ cuboctahedron]", "Np1": "6 S (4 at 2.58 and 2 at 2.66 Å) [NpS₆ octahedron]", "Np2": "6 S (1 at 2.44, 1 at 2.51 and 4 at 2.58 Å) [NpS₆ octahedron]", "S1, S2 and S4": "2 Np at 2.51 to 2.66 Å (178 to 180° apart) and 4 Rb at 3.50 to 3.65 Å", "S3": "1 Np at 2.44 Å and 5 Rb (1 at 3.34 and 4 at 3.65 Å)"}, "lowest_mixture_of_other_formulas": [{"formula": "RbNp2S6", "space_group": "Immm", "share_of_atoms": 0.471, "formation_energy_eV_per_atom": -1.56, "structure_is_from": "OQMD"}, {"formula": "Rb2NpS3", "space_group": "C2/m", "share_of_atoms": 0.431, "formation_energy_eV_per_atom": -1.73, "structure_is_from": "Alexandria"}, {"formula": "Rb2S3", "space_group": "Cmc2_1", "share_of_atoms": 0.098, "formation_energy_eV_per_atom": -0.976, "structure_is_from": "the Materials Project"}], "energy_above_that_mixture_meV_per_atom": 120}, "notes_on_the_results": {"notes": ["Through its 6 S, Np1 shares corners with 6 Np (Np–S–Np 180°). Through its 6 S, Np2 shares corners with 5 Np (Np–S–Np 178 to 180°). That count leaves out Rb.", "The relaxed crystal is itself among the listed phases, one from Alexandria.", "The magnetic order is undecided, since an order that lay near or below parallel spins in rougher runs has no final run on this structure."]}, "run_times": {"relaxation_and_ground_state": ["The learned potential PET-OMat, first guess at the structure, which DFT may not use (17 atoms): 13 s on 4 vCPUs (AMD EPYC).", "r²SCAN+rVV10 single point (17 atoms, 25 k-points, spin-polarised): 2.6 min on 4 vCPUs (Intel Xeon).", "r²SCAN+rVV10 single point, 27 runs: from 57 s (17 atoms, 128 k-points, spin-polarised, light settings) to 27 min (34 atoms, 100 k-points, spin-polarised, light settings) on 16 vCPUs (Intel Xeon), summing to 2.5 h.", "r²SCAN+rVV10 single point, 2 runs (34 atoms, 100 k-points, spin-polarised, light settings): 4.2 to 17 min each on 32 vCPUs (Intel Xeon).", "r²SCAN+rVV10 relaxation, 8 runs (spin-polarised): from 2.6 min (17 atoms, 81 k-points, 5 steps) to 3.2 h (34 atoms, 49 k-points, 11 steps) on 16 vCPUs (Intel Xeon), summing to 5.2 h.", "r²SCAN+rVV10 relaxation (34 atoms, 49 k-points, spin-polarised, 14 steps): 99 min on 32 vCPUs (AMD EPYC).", "r²SCAN+rVV10 relaxation, with its SCF unconverged (34 atoms, 49 k-points, spin-polarised, 5 steps): 26 min on 16 vCPUs (Intel Xeon).", "r²SCAN+rVV10 single point with band energies, 3 runs (17 atoms, 196 k-points, spin-polarised): from 7.2 min (bands at 18 k-points) to 8.3 min (bands at 15 k-points) on 16 vCPUs, summing to 23 min.", "r²SCAN+rVV10 single point with density of states (17 atoms, 42 k-points, 336-point k-mesh for the density of states, spin-polarised): 2.2 min on 16 vCPUs (Intel Xeon).", "r²SCAN+rVV10+SOC single point with density of states (17 atoms, 42 k-points, 336-point k-mesh for the density of states): 21 min on 16 vCPUs (Intel Xeon).", "Together these used 207 vCPU-hours."]}}